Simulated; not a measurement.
{"material": "amorphous Hf₆₁Si₃₉ oxide", "family": "amorphous high-κ oxides", "design": {"base": "Hf", "second": "Si", "second_percent": 39, "third": null, "third_percent": 0, "fourth": null, "fourth_percent": 0, "nitrogen": 0}, "nominal_atomic_percent": {"Hf": 20.33, "O": 66.67, "Si": 13.0}, "method": "One cell of this glass, which learned potentials quenched from the melt and DFT then relaxed. One cell's values scatter about the glass's. Springs kept the hot anions from pairing. So fast a quench leaves more disorder than a real glass has, and the composition may really crystallise or unmix. VASP then calculated the cells in r²SCAN+rVV10 at one k-point, without spin. A cell counts as relaxed if no force is over 0.15 eV/Å. A learned potential proposes how the ions follow a strain or a field, and directions in which it slides are pinned. That can leave one cell's modulus a fifth too high. The moduli are Voigt's averages, an upper bound. Neighbours are counted within 1.32 times the cation's usual distance to its three nearest anions, and their means are over the cations. The mean bond length averages each kind of bond's median. The formation energy is from the elements' crystals and molecules, whose runs had their own cutoff and k-meshes, with no correction. The electrons' responses are plain r²SCAN's. The spectrum is of independent electrons on a finer mesh, with the empty bands raised by HSE06's shift. Tauc's line is fitted where α is 30,000 to 200,000 per cm, and no gap is given where it ends well below the cells' lowest transitions. The index is at 633 nm, from ε∞ in a finite field, with that spectrum's dispersion.", "check_against_measurements": {"summary": "Against measurements on dense films and bulk glasses of oxides and oxynitrides, this method's mean error, and its root-mean-square error in a change, were: density 1% low and 5% (45 cases); Young's modulus 18% low and 21% (29 cases); index 1% high and 3% (34 cases); dielectric constant κ 3% low and 37% (76 cases); Tauc gap 13% low and 23% (31 cases, and 1 with no value). Over amorphous materials of all sorts, they were 1% high and 2% for 50 bond lengths, and 1% high and 13% for 53 coordination numbers. No formation energy or thermal conductivity was compared.", "properties": {"density": {"bar": "met", "least_change_taken_as_resolved": "12%"}, "Young's modulus": {"bar": "missed, with an error in a change of 21% (23% among films), against a bar of 11% and 64% for predicting no change", "least_change_taken_as_resolved": "26%"}, "refractive index": {"bar": "missed, with an error in a change of 4.1% among films, against a bar of 3.5% and 19% for predicting no change", "least_change_taken_as_resolved": "7%"}, "dielectric constant κ": {"bar": "missed, with an error in a change of 37% (45% among films), against a bar of 15% and 90% for predicting no change", "least_change_taken_as_resolved": "57%"}, "Tauc gap": {"bar": "missed, with an error in a change of 23%, against a bar of 9% and 39% for predicting no change", "least_change_taken_as_resolved": "26%"}, "mean bond length": {"bar": "missed, with an error in a change of 2.7% among films, against a bar of 2% and 22% for predicting no change", "least_change_taken_as_resolved": "4%"}, "mean coordination number": {"bar": "missed, with an error in a change of 13% (15% among films), against a bar of 10% and 69% for predicting no change", "least_change_taken_as_resolved": "17%"}}}, "atoms_in_the_cell": {"Hf": 21, "O": 68, "Si": 13}, "density_g_per_cm3": 6.975, "youngs_modulus_gpa": 133.074, "mean_coordination": 5.588, "mean_bond_length_angstrom": 1.987, "formation_energy_ev_per_atom": -3.419, "bulk_modulus_gpa": 109.24, "shear_modulus_gpa": 51.302, "failures": [], "structure_from_the_learned_potential": {"cubic_cell_side_angstrom": 10.835, "positions_angstrom": {"Hf": [[1.559, 1.589, 8.433], [10.111, 3.839, 10.069], [6.389, 5.851, 6.527], [2.067, 0.053, 1.358], [9.633, 6.998, 9.721], [3.356, 9.838, 9.484], [9.193, 1.209, 7.398], [9.846, 8.173, 6.551], [3.486, 3.93, 10.822], [7.059, 2.578, 9.731], [0.956, 5.62, 1.595], [7.661, 1.363, 2.451], [9.887, 10.758, 4.349], [6.682, 2.624, 5.142], [9.888, 9.181, 1.46], [6.963, 8.695, 8.358], [4.559, 2.994, 7.494], [0.812, 5.336, 7.601], [1.0, 8.13, 3.801], [6.333, 5.51, 10.03], [1.612, 2.118, 5.222]], "O": [[9.037, 2.249, 9.205], [5.673, 1.679, 8.524], [1.171, 8.505, 5.944], [1.164, 4.189, 5.779], [9.865, 5.197, 8.658], [7.949, 2.556, 6.641], [3.455, 0.56, 2.563], [5.379, 7.022, 8.21], [9.823, 4.241, 4.359], [3.778, 3.001, 1.68], [9.543, 10.26, 6.296], [0.179, 1.749, 6.712], [8.882, 10.519, 2.61], [4.209, 5.731, 10.012], [5.579, 3.643, 10.603], [1.596, 0.039, 5.175], [5.32, 7.175, 5.524], [3.645, 9.217, 5.947], [2.24, 10.426, 7.736], [6.224, 9.556, 6.436], [2.661, 9.022, 0.616], [3.219, 2.548, 4.18], [5.313, 3.99, 5.866], [2.823, 6.393, 1.392], [6.722, 9.39, 10.23], [2.806, 2.126, 6.87], [0.634, 9.99, 2.626], [7.157, 7.92, 2.906], [7.536, 5.078, 5.127], [5.0, 10.078, 8.336], [8.659, 7.695, 0.842], [3.271, 2.841, 9.181], [5.679, 1.809, 3.302], [10.827, 8.733, 10.393], [10.664, 0.255, 8.726], [0.241, 7.542, 2.009], [9.921, 8.655, 4.419], [5.335, 9.402, 4.031], [7.661, 6.924, 9.345], [0.848, 1.617, 1.21], [4.889, 8.171, 1.639], [7.47, 0.061, 7.982], [2.094, 0.463, 10.126], [1.51, 4.382, 0.036], [9.089, 8.955, 8.611], [10.21, 5.654, 0.298], [6.406, 10.277, 1.89], [2.829, 8.366, 3.156], [8.618, 5.799, 2.714], [10.538, 6.177, 5.961], [0.078, 1.686, 3.774], [4.558, 10.778, 0.024], [1.081, 6.036, 3.796], [7.93, 7.401, 6.803], [6.926, 1.195, 0.363], [8.129, 1.072, 4.439], [0.121, 7.268, 8.119], [0.702, 3.437, 8.611], [6.087, 4.467, 8.161], [8.027, 4.272, 10.293], [3.044, 7.954, 9.019], [2.845, 5.649, 7.783], [9.282, 2.406, 1.699], [5.437, 1.3, 6.215], [9.28, 10.535, 0.07], [7.539, 3.368, 3.338], [0.601, 3.874, 2.488], [6.545, 6.078, 1.081]], "Si": [[4.087, 2.015, 2.925], [2.17, 9.774, 6.239], [3.286, 7.918, 1.672], [10.008, 9.943, 9.617], [5.118, 8.781, 5.495], [10.802, 2.415, 2.286], [8.371, 4.664, 3.814], [5.913, 8.907, 2.646], [6.109, 10.57, 0.283], [0.234, 5.128, 4.829], [3.807, 6.616, 8.682], [7.712, 6.824, 1.842], [5.922, 0.274, 7.43]]}}, "structure_relaxed_by_dft": {"cubic_cell_side_angstrom": 10.738, "positions_angstrom": {"Hf": [[1.347, 1.449, 8.403], [9.6, 3.652, 10.155], [6.499, 5.677, 6.48], [2.343, 10.662, 1.213], [9.474, 6.996, 10.001], [3.168, 9.531, 9.213], [8.963, 1.096, 7.207], [9.876, 7.983, 6.867], [3.319, 4.089, 10.672], [6.843, 2.657, 8.96], [0.909, 5.719, 1.569], [7.725, 1.578, 1.811], [9.947, 0.139, 4.513], [6.664, 2.454, 5.133], [9.674, 9.298, 1.751], [6.835, 8.582, 8.265], [4.051, 3.18, 7.654], [0.802, 5.236, 8.185], [1.052, 8.249, 3.682], [6.33, 5.467, 10.058], [1.698, 2.171, 5.121]], "O": [[8.778, 2.157, 9.078], [5.248, 1.604, 8.136], [1.018, 8.32, 5.842], [1.475, 4.116, 5.775], [9.629, 5.226, 8.882], [7.491, 2.502, 7.001], [3.68, 0.65, 2.417], [5.387, 6.843, 8.051], [10.009, 4.272, 4.471], [3.971, 3.189, 1.543], [9.565, 9.931, 6.331], [0.09, 1.595, 6.44], [8.783, 0.219, 2.773], [4.275, 6.003, 10.139], [5.044, 3.742, 9.564], [1.523, 10.626, 4.957], [5.362, 6.961, 5.367], [3.516, 8.923, 5.79], [2.022, 10.208, 7.568], [6.122, 9.269, 6.353], [2.698, 8.626, 0.33], [3.317, 2.562, 4.067], [5.272, 3.883, 6.199], [2.906, 6.18, 1.558], [6.47, 9.331, 10.067], [2.698, 1.944, 6.871], [0.74, 10.046, 2.32], [7.11, 7.98, 2.987], [7.477, 4.574, 5.083], [4.802, 9.9, 8.135], [8.579, 7.68, 1.061], [2.766, 2.708, 9.323], [5.848, 2.042, 3.1], [10.531, 8.872, 10.555], [10.327, 0.299, 8.722], [0.257, 7.552, 1.964], [9.86, 8.92, 3.895], [5.196, 9.33, 3.949], [7.535, 6.953, 9.513], [1.381, 1.685, 1.134], [4.957, 8.077, 1.548], [7.239, 0.018, 7.86], [1.89, 0.176, 9.921], [1.511, 5.112, 10.281], [8.903, 8.891, 8.7], [9.883, 5.447, 0.586], [6.344, 10.291, 1.747], [2.827, 8.5, 2.86], [8.573, 5.831, 3.024], [10.648, 6.007, 6.345], [0.244, 1.785, 3.607], [4.27, 10.598, 10.708], [1.051, 6.164, 3.911], [7.974, 7.21, 6.829], [6.561, 1.326, 0.038], [8.372, 1.215, 5.163], [0.162, 7.246, 8.479], [0.369, 3.257, 8.675], [6.897, 4.672, 8.199], [7.596, 3.864, 10.55], [2.886, 7.678, 8.493], [3.116, 5.141, 7.949], [9.637, 2.463, 1.238], [5.502, 0.967, 5.762], [8.883, 10.621, 0.272], [8.037, 3.094, 3.174], [0.893, 3.906, 2.29], [6.6, 5.896, 1.26]], "Si": [[4.217, 2.128, 2.774], [2.074, 9.566, 6.093], [3.369, 7.733, 1.529], [9.662, 9.987, 9.733], [5.043, 8.543, 5.356], [0.333, 2.413, 2.086], [8.541, 4.462, 3.858], [5.872, 8.938, 2.574], [5.865, 10.562, 0.156], [0.473, 5.175, 5.061], [3.877, 6.46, 8.601], [7.666, 6.762, 2.057], [5.704, 0.194, 7.183]]}}, "run_times": ["melt and quench on the learned potential PET-MAD-S 1.6, 2 runs (99 atoms): 3,800 to 9,835 s each on 4 vCPUs (AMD EPYC, Intel Xeon).", "r²SCAN+rVV10 relaxation in VASP, 6 runs (99 to 102 atoms): 324 to 2,358 s each on 16 vCPUs (AMD EPYC, Intel Xeon).", "r²SCAN response to a field in VASP, 4 runs (99 to 102 atoms): 1,042 to 1,713 s each on 16 vCPUs (AMD EPYC, Intel Xeon).", "r²SCAN+rVV10 force constants in VASP, 4 runs (99 to 102 atoms): 445 to 815 s each on 16 vCPUs (AMD EPYC, Intel Xeon).", "r²SCAN+rVV10 elastic constants in VASP, 6 runs (99 to 102 atoms): 657 to 1,406 s each on 16 vCPUs (AMD EPYC).", "HSE06 levels in VASP, 4 runs (99 to 102 atoms): 123 to 434 s each on 16 vCPUs (AMD EPYC, Intel Xeon).", "r²SCAN optical spectrum in VASP, 4 runs (99 to 102 atoms): 471 to 1,038 s each on 16 vCPUs (AMD EPYC, Intel Xeon).", "melt and quench on the learned potential PET-MAD-S 1.6 (with VASP's single points, to correct its pressure), 4 runs (99 to 102 atoms): 5,094 to 5,209 s each on 4 vCPUs (AMD EPYC)."]}